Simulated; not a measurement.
{"defect": "Nb in place of Mo", "passivant": "H", "place": "3.0 Å into the monolayer MoS₂ from interface 1, monolayer MoS₂ under amorphous HfO₂", "stack": "amorphous HfO₂ on monolayer MoS₂", "model": "The clean cell has 198 atoms and is 12.7 × 11.0 Å in the plane. It repeats 6 Å of monolayer MoS₂ and 13 Å of amorphous HfO₂, with no vacuum. The periodic stack alternates unstrained monolayer MoS₂ with amorphous HfO₂, whose outermost O atoms are 11 Å apart, across van der Waals gaps. One S atom has a weak bond of 2.9 Å to an exposed Hf. The oxide's faces have 2.9 hydroxyl groups per nm². The oxide was melted and quenched alone, between flat walls, on the learned potential NEP89, and then annealed on the learned potential PET-MAD, while a restraint kept the film from polarising along the normal. This one was chosen from 8 that r²SCAN+rVV10 relaxed, by their energies, gaps, built-in fields and odd coordinations. r²SCAN+rVV10 aged it by keeping whichever of 252 local disturbances lowered it without ordering the glass further, and relaxed its atoms and its period. It is one model of many possible local structures.", "method": "Plane-wave PAW DFT in our DFT code, with waves that fade out about a cutoff of 510 eV and end at 561, the one k-point (¼, ¼, ¼) and 0.01 eV of Gaussian smearing. The meta-GGA r²SCAN and the screened hybrid HSE06 each relaxed all the atoms, at a fixed lattice. In this stack r²SCAN has rVV10 and HSE06 has D3(BJ), and the others have no dispersion. In the model that corrects for periodic images, the sheet has its bulk crystal's permittivities over one layer's spacing, and a further 0.6 Å of vacuum, with smoothed edges, parts it from the insulator on each side. That width was fitted to the far atoms' potentials in 58 charged states of such stacks with glasses, and in five with h-BN. The learned potential PET-MAD, which knows no charge, relaxed 40 starts of the bare defect and 70 with the passivant, and proposed their forms. Rough neutral single points, and then the relaxed states' orbitals, suggested which charges could be stable with the Fermi level between about -0.2 and 2.4 eV on HSE06's scale below. No charge past ±4 was tried, nor past ±2 in a cell that differs from the clean one only by an O atom or an added H. r²SCAN relaxed the likeliest forms, and any that were built by rule, with the charge +3, +2, +1, 0, −1, −2 or −3 when bare and +2, +1, 0, −1 or −2 with the passivant. In each charge that the bare defect or the passivated one held, it also relaxed any new form among the lowest two that another learned potential found from those forms and 32 or more distortions. For the bare and the passivated defect that search had two rounds, whose starts and forms are counted together, repeats included. The second had more and other distortions, and handed up to twice as many forms to r²SCAN. In the end each charge's Gaussian was moved across the layers from the defect's centre, by its fitted dipole over that charge and by 4 Å at most. The dipole was fitted again there, and that correction is the one used unless it gave a lower energy. The forms were then ranked again. HSE06 relaxed the lowest of them, and further starts. Each charge's lowest state was then solved again with a free spin and a search for lower electronic states. A charge counts only if it stays at the defect, and its periodic images are removed by this study's own solution of Komsa and Pasquarello's model for layered dielectrics. The single points are only of the charges that HSE06 holds. So small a cell can't show a shallow level. A layer's band edges are calculated apart, in the same functional on a k-mesh, and lined up by the potential at its inner atoms. They are the bulk material's, and lack a thin layer's confinement, though a monolayer's are those of the lone sheet. A crystal's have r²SCAN's shift from spin–orbit coupling, which nothing else has, and a glass's lie in the tails of its bands. No energy has vibrations or temperature.", "known_errors": "Against 10 measured activation energies of H₂'s reaction with dangling bonds and of the H's loss, with zero-point terms, HSE06 was 0.35 eV off on average (16% of their size). That missed our marks, but beat predicting no change between like cases. The others' mean misses were: HISS 0.36 eV (17%), r²SCAN 0.39 eV (18%). At the Si and Ge of a channel, its barriers counted from H₂ in the gas were on average 0.33 eV too low (21%), and its energies to free an H atom 0.48 eV too high (18%). Some of the measured barriers count from H₂ dissolved in the oxide, which could move that first error by 0.1 eV (6%) either way. Those are all in Si, SiGe, SiC or SiO₂, and no other material's, passivant's or step's energy was checked. r²SCAN's anharmonic X–H stretches were on average 2.6% from 12 measured ones, some of them on free surfaces. That failed our check, as it did no better between like cases than predicting no change. Against 10 measured levels of dangling bonds at Si and SiC under SiO₂, HSE06 was 0.58 eV off on average (28% of the gap). That failed our check, as it did no better between like cases than predicting no change. On Si its +1/0 levels were on average 0.31 eV too low (28%), and its 0/−1 levels 0.13 eV too high (12%). On SiC those of a C adatom over a second-layer C, which may not be the measured centre, were 2.01 eV too high (62%). Against 46 measured levels of main-group defects in bulk crystals, placed in the middle of such stacks' channels, HSE06 gave a value for 43, and was 0.13 eV off on average (7% of the gap). That missed our marks, but beat predicting no change between like cases. Against 24 measured levels of transition metals placed likewise, HSE06 was 0.18 eV off on average (13% of the gap). That passed our check. Against 9 measured levels in insulators, which are less surely assigned, HSE06 gave a value for 7, and was 0.54 eV off on average (8% of the insulator's calculated gap), mostly too low. That missed our marks, but beat predicting no change between like cases. Against 36 measured valence offsets at insulators, HSE06 was 0.73 eV off on average (36% of their size), mostly too low. That missed our marks, but beat predicting no change between like cases. HSE06's isotropic hyperfine couplings were a median of 22% from 9 measured ones. That missed our marks, but beat predicting no change between like cases. A 4×4 k-mesh moved r²SCAN's formation energies of seven defects by up to 0.03 eV (about 1%) in a stack on Si that is 12 Å wide, and a Si vacancy's by 0.18 eV (about 5%) in one of 11 Å. The search for forms had one round unless the method says two, and it can miss a lower one, above all in a glass. After one round, a harder search put some charge over 0.1 eV lower in r²SCAN in 18 of 70 random defects, by 0.55 eV on average (19% of those formation energies) and up to 1.3. After two, a third round did so in 8 of 50 others, by 0.47 eV on average (23% of those formation energies) and up to 1.0. A state with fewer than two unpaired electrons had our DFT code's light search for lower electronic states, and its standard one lowered none of 180 such states. In 139 defects, VASP's r²SCAN levels on the same structures differed by 0.02 eV on average (0.8% of the first layer's HSE06 gap). In 73 cases drawn at random, a wider search from another seed found a passivated form over 0.1 eV lower in r²SCAN for 21, by up to 3.44 eV (74% of its binding energy). In 69 cases, VASP's r²SCAN binding energy on the same structures differed by 0.03 eV on average (0.5%).", "notes": ["The lone interstitial: In HSE06's charge +1 it brings the new bond O160–H199.", "Bare: In HSE06 these atoms have left their sites in the clean stack, by up to 1.6 Å: in charge +1, O160. The energies and levels of such a charge include that rearrangement.", "Bare: In HSE06's charge +1 the stack has rebonded well beyond the defect, and an atom over 5 Å away has moved by over 1 Å. Its energy and levels include that rearrangement.", "Bare: In HSE06's charge +1 the whole sheet has slid along the film, as only so small a cell allows. That is in its energy.", "With the passivant: In HSE06 these atoms have left their sites in the clean stack, by up to 1.8 Å: in charge +2, O95 and O160. The energies and levels of such a charge include that rearrangement.", "With the passivant: In HSE06's charge +2 the stack has rebonded well beyond the defect, and an atom over 5 Å away has moved by over 1 Å. Its energy and levels include that rearrangement.", "With the passivant: In HSE06's charge +2 the whole sheet has slid along the film, as only so small a cell allows. That is in its energy.", "With the passivant: In charge +2 it lies 1.1 Å into the monolayer MoS₂ from interface 1, monolayer MoS₂ under amorphous HfO₂.", "With the passivant: In charge +1 it lies 1.5 Å into the monolayer MoS₂ from interface 1, monolayer MoS₂ under amorphous HfO₂.", "With the passivant: In charge 0 it lies 1.5 Å into the monolayer MoS₂ from interface 1, monolayer MoS₂ under amorphous HfO₂."], "conventions": "Edges, levels and orbitals count from each functional's own valence edge of monolayer MoS₂, where that layer comes nearest to the bare defect, though a lone interstitial inside that layer counts from the edge at its own place. A built-in field makes that edge vary with depth, which moves any energy that changes the charge. A binding energy is what it takes to remove the passivant, and a reaction energy is negative where passivation gives energy off. An energy at an edge or at mid-gap has the Fermi level there in monolayer MoS₂, and each defect in its lowest held charge. Atoms keep their numbers in the clean stack, added ones follow those, and z runs across the layers. Each near atom is at its periodic image nearest the defect, so a bond may cross the cell's edge. An IAO charge is an atom's charge in our DFT code's intrinsic atomic orbitals.", "band_edges_eV": {"HSE06": {"monolayer MoS₂": {"valence": 0.0, "conduction": 2.12}, "amorphous HfO₂": {"valence": -0.82, "conduction": 4.74}}, "HISS": {"monolayer MoS₂": {"valence": 0.0, "conduction": 2.14}, "amorphous HfO₂": {"valence": -1.25, "conduction": 5.11}}, "TASK": {"monolayer MoS₂": {"valence": 0.0, "conduction": 1.76}, "amorphous HfO₂": {"valence": -0.36, "conduction": 4.96}}, "r²SCAN": {"monolayer MoS₂": {"valence": 0.0, "conduction": 1.73}, "amorphous HfO₂": {"valence": -0.41, "conduction": 4.01}}}, "binding_energy_eV": {"against a free H atom": {"with both in charge +1": {"HSE06": 3.29, "HISS": 3.22, "r²SCAN": 3.56}, "with both in charge 0": {"HSE06": 4.57, "HISS": 4.71, "r²SCAN": 4.27}, "at the valence edge": {"HSE06": 3.95, "HISS": 3.99, "r²SCAN": 3.56}, "at mid-gap": {"HSE06": 4.01, "HISS": 3.96, "r²SCAN": 3.78}, "at the conduction edge": {"HSE06": 2.99, "HISS": 3.09, "r²SCAN": 2.91}}, "against interstitial H, as found at one place 0.2 Å into the amorphous HfO₂": {"at the valence edge, where HSE06 gives that the charge +1": {"r²SCAN": -0.91}, "at mid-gap, where HSE06 gives that the charge +1": {"HSE06": 0.15, "r²SCAN": 0.17}, "at the conduction edge, where HSE06 gives that the charge +1": {"HSE06": 0.19, "r²SCAN": 0.17}}}, "reaction_energy_at_mid-gap_eV": {"exchanging atoms with H₂ molecules": {"HSE06": -1.74, "HISS": -1.7, "r²SCAN": -1.44}}, "effect on the gap of monolayer MoS₂": {"bare, it has a deep level in the gap; with the passivant, it has a deep level in the gap": ["HSE06", "HISS", "TASK", "r²SCAN"]}, "lowest_held_charges_as_the_Fermi_level_rises_through_that_gap": {"bare": {"HSE06": ["+1", "−1"], "HISS": ["+1", "−1"], "TASK": ["+1", "−1"], "r²SCAN": ["+1", "−1"]}, "passivated": {"HSE06": ["+2", "0"], "HISS": ["+2", "0"], "TASK": ["+2", "+1", "0"]}}, "charge_transition_levels_eV": {"bare": {"+1/0, which are never the lowest together in HSE06": {"HSE06": 1.62, "HISS": 1.83, "TASK": 1.06, "r²SCAN": 0.91}, "+1/−1": {"HSE06": 1.08, "HISS": 1.18, "TASK": 0.8, "r²SCAN": 0.64}, "0/−1, which are never the lowest together in HSE06": {"HSE06": 0.54, "HISS": 0.53, "TASK": 0.54, "r²SCAN": 0.37}}, "passivated": {"+2/+1, which are never the lowest together in HSE06": {"TASK": 0.1, "r²SCAN": 0.0}, "+2/0": {"HSE06": 0.5, "HISS": 0.55, "TASK": 0.21, "r²SCAN": 0.1}, "+1/0, which are never the lowest together in HSE06": {"HSE06": 0.35, "HISS": 0.33, "TASK": 0.32, "r²SCAN": 0.2}}}, "agreement_of_the_functionals": {"spread_of_the_binding_energy_at_mid-gap": "0.23 eV, or 6% of HSE06's binding energy", "all_give_the_reaction_with_the_elements_one_sign": true}, "bare_at_mid-gap_in_HSE06": [{"charge": "+1", "net_spin_moment_mu_B": 0, "atoms": [{"atom": "Nb199", "bonds_angstrom": {"S2": 2.406, "S28": 2.428, "S27": 2.431, "S8": 2.432, "S7": 2.445, "S3": 2.452}, "iao_charge": 0.4}, {"atom": "S30", "bonds_angstrom": {"Mo1": 2.369, "Mo29": 2.37, "Mo41": 2.384}, "bond_angles_degrees": [81.9, 83.0, 83.7], "iao_charge": -0.15, "iao_charge_in_the_clean_stack": -0.22}, {"atom": "Hf70", "bonds_angstrom": {"O127": 1.916, "O128": 1.928, "O126": 1.995, "O137": 2.126, "O155": 2.528, "S18": 2.852}, "iao_charge": 1.47, "iao_charge_in_the_clean_stack": 1.49}, {"atom": "Hf52", "bonds_angstrom": {"O186": 2.042, "O174": 2.063, "O108": 2.07, "O168": 2.113, "O143": 2.124, "O159": 2.182}, "iao_charge": 1.57, "iao_charge_in_the_clean_stack": 1.61}, {"atom": "O95", "bonds_angstrom": {"Hf75": 2.113, "Hf77": 2.121, "Hf69": 2.126}, "bond_angles_degrees": [105.5, 110.0, 144.1], "iao_charge": -0.8, "iao_charge_in_the_clean_stack": -0.81}, {"atom": "Hf74", "bonds_angstrom": {"O99": 1.938, "O139": 1.967, "O144": 2.057, "O162": 2.067, "O98": 2.109}, "iao_charge": 1.55, "iao_charge_in_the_clean_stack": 1.54}, {"atom": "O143", "bonds_angstrom": {"Hf75": 2.047, "Hf67": 2.092, "Hf52": 2.124}, "bond_angles_degrees": [101.9, 118.0, 139.6], "iao_charge_in_the_clean_stack": -0.79}, {"atom": "Hf75", "bonds_angstrom": {"O128": 1.964, "O166": 2.038, "O143": 2.047, "O95": 2.113, "O139": 2.119, "O132": 2.53}, "iao_charge": 1.54, "iao_charge_in_the_clean_stack": 1.46}], "new_bonds_angstrom": {"S2–O160": 1.51, "S2–Nb199": 2.41, "S3–Nb199": 2.45, "S7–Nb199": 2.45, "S8–Nb199": 2.43, "S18–Hf70": 2.85, "S27–Nb199": 2.43, "S28–Nb199": 2.43, "Hf52–O143": 2.12, "Hf69–O95": 2.13, "Hf75–O132": 2.53, "Hf89–O166": 2.72}, "broken_bonds_angstrom": {"S30–Hf70": 3.61, "Hf52–O95": 3.69, "Hf74–O143": 3.61, "Hf75–O160": 4.12}, "largest_move_of_a_host_atom_angstrom": {"within 5 Å": 2.07, "beyond": 2.05}, "included_correction_for_periodic_images_eV": 0.0}], "passivated_in_HSE06": [{"charge": "+2", "net_spin_moment_mu_B": 0, "atoms": [{"atom": "Nb199", "bonds_angstrom": {"S2": 2.406, "S28": 2.427, "S8": 2.432, "S27": 2.434, "S7": 2.444, "S3": 2.455}, "iao_charge": 0.4}, {"atom": "H200", "bonds_angstrom": {"O95": 0.971}, "iao_charge": 0.38}, {"atom": "S30", "bonds_angstrom": {"Mo29": 2.368, "Mo1": 2.368, "Mo41": 2.383}, "bond_angles_degrees": [81.9, 83.0, 83.7], "iao_charge": -0.15, "iao_charge_in_the_clean_stack": -0.22}, {"atom": "Hf70", "bonds_angstrom": {"O127": 1.918, "O128": 1.929, "O126": 1.999, "O137": 2.115, "O155": 2.562, "S18": 2.821}, "iao_charge": 1.48, "iao_charge_in_the_clean_stack": 1.49}, {"atom": "Hf52", "bonds_angstrom": {"O186": 2.035, "O174": 2.052, "O108": 2.067, "O143": 2.119, "O168": 2.126, "O159": 2.165}, "iao_charge": 1.56, "iao_charge_in_the_clean_stack": 1.61}, {"atom": "O95", "bonds_angstrom": {"H200": 0.971, "Hf69": 2.253, "Hf77": 2.261, "Hf75": 2.425}, "bond_angles_degrees": [98.4, 99.7, 102.7, 106.7, 107.9, 138.9], "iao_charge": -0.79, "iao_charge_in_the_clean_stack": -0.81}, {"atom": "Hf73", "bonds_angstrom": {"O105": 1.947, "O178": 1.993, "O170": 2.046, "O157": 2.052, "O124": 2.114}, "iao_charge": 1.54, "iao_charge_in_the_clean_stack": 1.51}, {"atom": "O141", "bonds_angstrom": {"Hf58": 2.079, "Hf79": 2.169, "Hf63": 2.2}, "bond_angles_degrees": [100.0, 101.4, 151.1], "iao_charge": -0.81, "iao_charge_in_the_clean_stack": -0.83}], "new_bonds_angstrom": {"S2–O160": 1.52, "S2–Nb199": 2.41, "S3–Nb199": 2.45, "S7–Nb199": 2.44, "S8–Nb199": 2.43, "S18–Hf70": 2.82, "S27–Nb199": 2.43, "S28–Nb199": 2.43, "Hf52–O143": 2.12, "Hf69–O95": 2.25, "Hf75–O99": 2.4, "Hf75–O132": 2.26}, "broken_bonds_angstrom": {"S30–Hf70": 3.64, "Hf52–O95": 4.09, "Hf73–O141": 2.89, "Hf74–O143": 3.54, "Hf75–O160": 4.4}, "largest_move_of_a_host_atom_angstrom": {"within 5 Å": 2.12, "beyond": 2.1}, "included_correction_for_periodic_images_eV": 0.31}, {"charge": "+1", "net_spin_moment_mu_B": 1, "atoms": [{"atom": "Nb199", "bonds_angstrom": {"S28": 2.428, "S27": 2.431, "S8": 2.433, "S2": 2.434, "S3": 2.439, "S7": 2.443}, "iao_charge": 0.49}, {"atom": "H200", "bonds_angstrom": {"O160": 0.967}, "iao_charge": 0.35}], "new_bonds_angstrom": {"S2–Nb199": 2.43, "S3–Nb199": 2.44, "S7–Nb199": 2.44, "S8–Nb199": 2.43, "S27–Nb199": 2.43, "S28–Nb199": 2.43}, "largest_move_of_a_host_atom_angstrom": {"within 5 Å": 0.22, "beyond": 0.13}, "hirshfeld_spins": {"Mo20": 0.14, "Nb199": 0.14, "Mo9": 0.14, "Mo26": 0.09}, "hyperfine_couplings_MHz": [{"atom": "Nb199", "isotope": "Nb-93", "isotropic": 44.8, "principal_values": [22.7, 36.8, 74.8]}, {"atom": "Mo20", "isotope": "Mo-95", "isotropic": 6.4, "principal_values": [1.5, 2.4, 15.2]}, {"atom": "Mo9", "isotope": "Mo-95", "isotropic": 6.2, "principal_values": [1.3, 2.1, 15.0]}, {"atom": "Mo26", "isotope": "Mo-95", "isotropic": 2.3, "principal_values": [-1.7, 0.0, 8.4]}], "localised_orbitals": [{"eV": 0.42, "spin": "down", "filling": 0.0, "share_on_the_near_atoms": 0.58, "largest_shares": {"Nb199": 0.11, "Mo20": 0.09, "Mo9": 0.09, "Mo26": 0.06}}], "included_correction_for_periodic_images_eV": 0.07}, {"charge": "0", "net_spin_moment_mu_B": 0, "atoms": [{"atom": "Nb199", "bonds_angstrom": {"S2": 2.425, "S8": 2.429, "S3": 2.433, "S28": 2.434, "S27": 2.437, "S7": 2.44}, "iao_charge": 0.45}, {"atom": "H200", "bonds_angstrom": {"O160": 0.971}, "iao_charge": 0.35}], "new_bonds_angstrom": {"S2–Nb199": 2.42, "S3–Nb199": 2.43, "S7–Nb199": 2.44, "S8–Nb199": 2.43, "S27–Nb199": 2.44, "S28–Nb199": 2.43}, "largest_move_of_a_host_atom_angstrom": {"within 5 Å": 0.22, "beyond": 0.19}, "included_correction_for_periodic_images_eV": -0.08, "near_atoms_angstrom": {"S2": [-1.27, 0.22, -0.11], "Nb199": [0.36, -0.71, -1.64], "H200": [-0.36, 0.71, 1.64], "S7": [1.98, 0.23, -0.07], "S27": [0.35, -2.58, -0.09], "O160": [-0.04, 0.86, 2.55], "S10": [0.37, 2.97, -0.09], "Mo20": [1.96, 2.06, -1.63], "Mo1": [-2.84, -0.72, -1.62], "S3": [-1.27, 0.23, -3.18], "S8": [1.98, 0.24, -3.19], "Hf69": [0.58, -0.75, 3.72], "Mo17": [3.55, -0.69, -1.63], "Mo26": [-1.23, -3.47, -1.66], "S28": [0.37, -2.57, -3.21], "Mo38": [1.95, -3.46, -1.63], "O128": [-3.14, 1.32, 2.74], "Hf75": [-1.58, 1.67, 3.85], "O139": [3.49, 2.98]}}], "hydrogen's_vibrations_in_r²SCAN": {"charge": "0", "stretches_with_only_that_bond's_atoms_moving_per_cm": [{"bond": "O160–H200", "length_angstrom": 0.977, "with_H": {"harmonic": 3433, "anharmonic_fundamental": 3150}, "with_D": {"harmonic": 2499, "anharmonic_fundamental": 2350}}], "harmonic_modes_of_its_H_with_all_other_atoms_held_per_cm": [519, 784, 3337], "their_zero_point_energy_eV": {"H": 0.288, "D": 0.203}}, "higher_forms_with_the_passivant": {"charge +1": {"r²SCAN": [{"eV_higher": 0.03, "net_spin_moment_mu_B": 1, "new_bonds_angstrom": {"S2–Nb199": 2.44, "S3–Nb199": 2.45, "S7–Nb199": 2.45, "S8–Nb199": 2.45, "S27–Nb199": 2.44, "S28–Nb199": 2.44, "O160–H200": 0.96}}]}, "charge 0": {"r²SCAN": [{"eV_higher": 1.91, "net_spin_moment_mu_B": 0, "new_bonds_angstrom": {"S2–Nb199": 2.47, "S3–Nb199": 2.47, "S7–Nb199": 2.48, "S8–Nb199": 2.48, "Mo9–H200": 1.83, "Mo20–H200": 1.83, "S27–Nb199": 2.44, "S28–Nb199": 2.44, "Nb199–H200": 1.91}}, {"eV_higher": 2.15, "net_spin_moment_mu_B": 0, "new_bonds_angstrom": {"S2–H200": 1.42, "S3–Nb199": 2.43, "S7–Nb199": 2.46, "S8–Nb199": 2.44, "S27–Nb199": 2.46, "S28–Nb199": 2.45, "Nb199–H200": 2.07}}, {"eV_higher": 2.19, "net_spin_moment_mu_B": 0, "new_bonds_angstrom": {"S2–Nb199": 2.46, "S3–Nb199": 2.44, "S7–H200": 1.43, "S8–Nb199": 2.43, "S27–Nb199": 2.46, "S28–Nb199": 2.45, "Nb199–H200": 2.07}}]}}, "run_times": ["r²SCAN relaxation in our DFT code, 27 runs (198 to 199 atoms): 98 to 726 s each on 16 vCPUs (AMD EPYC, Intel Xeon).", "search of the defect's forms with the learned potential PET-MAD, 6 runs (198 to 199 atoms): 65 to 517 s each on 16 vCPUs (AMD EPYC, Intel Xeon).", "r²SCAN single point with a search for lower states in our DFT code, 4 runs (198 to 199 atoms): 271 to 566 s each on 16 vCPUs (AMD EPYC).", "r²SCAN rough single points on the proposed forms in our DFT code, 14 runs (198 to 199 atoms): 85 to 225 s each on 16 vCPUs (AMD EPYC, AMD EPYC 9755).", "r²SCAN relaxation in our DFT code, 44 runs (198 to 199 atoms): 13 to 56 s each on one H100.", "relaxations with a learned potential, and not DFT, 17 runs (198 to 199 atoms): 5 to 16 s each on one shared H100.", "r²SCAN single point with a search for lower states in our DFT code, 6 runs (198 to 199 atoms): 26 to 36 s each on one H100.", "HSE06 relaxation in our DFT code (198 atoms): 648 s on 16 vCPUs (AMD EPYC).", "HSE06 single point with a search for lower states in our DFT code, 2 runs (198 to 199 atoms): 53 to 58 s each on one H200.", "HSE06 relaxation in our DFT code, 7 runs (198 to 199 atoms): 20 to 40 s each on one H100.", "HSE06 single point with a search for lower states in our DFT code, 7 runs (198 to 199 atoms): 57 to 95 s each on one H100.", "HISS single point with a search for lower states in our DFT code, 7 runs (198 to 199 atoms): 92 to 132 s each on one H100.", "TASK single point with a search for lower states in our DFT code, 6 runs (198 to 199 atoms): 25 to 40 s each on one H100.", "TASK single point with a search for lower states in our DFT code (198 atoms): 451 s on 16 vCPUs (AMD EPYC).", "r²SCAN displacements of hydrogen in our DFT code (199 atoms): 794 s on 16 vCPUs (Intel Xeon 6975P-C).", "HSE06 relaxation in our DFT code, 4 runs (199 atoms): 17 to 53 s each on one H200."]}